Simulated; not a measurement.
{"series": "A free film of a compound in the phase monoclinic (P2₁/c) with (111) faces, 3 layers of cations thick, at its crystal's own lattice, bare", "what_changes": "the compound", "about": "These values are gathered from the members' own records, and the series may have further members that aren't given here. A pair of members is compared in the methods that have both. The methods disagree on it if two put it in opposite orders, each by more than any stated margin, and it's otherwise too close to tell if one is within that margin. Signs are counted likewise. A percentage is null where the mean size is within the margin. Agreement between methods doesn't show that they're right.", "quantities": [{"quantity": "the mean surface energy of its two faces, in J/m²", "methods_and_checks": ["Single points, in VASP unless another code is named, on r²SCAN+rVV10 structures that the learned potential PET-MAD searched, at 0 K with static nuclei. One-shot HSE06 is HSE06's energy and levels on r²SCAN+rVV10's orbitals, without self-consistency. r²SCAN+rVV10's bare surface energies, as means over Wulff shapes, against 17 measured on oxides, nearly all by calorimetry on powders: 28% off on average (our mark is 25%), and 7 are too large in size; the changes between them are 79% off (mark 50%), and 37 of 49 go the right way. This missed our marks. The measurements disagree too: monoclinic ZrO2 has 3.45 J/m² by its heat of solution (Radha et al., 2009), and 1.93 by that of adsorbing water (Drazin and Castro, 2015). r²SCAN+rVV10's shifts of the outer atoms, against 18 from diffraction on TiO2, Al2O3, MgO and ZnO: 64% off on average (our mark is 40%), and 12 are too large in size; 16 of 18 have the right sign. This missed our marks. A search with twice the effort, from another seed, found a lower form, by over 0.02 J/m², in 0 of 40 bare films that keep their phase. The largest gain was 0.00 J/m², or 0% of their mean surface energy. The records give the forms so found, but a film with no such start may have missed as much."], "members": [{"member": "HfO2", "r²SCAN+rVV10": 1.705, "r²SCAN": 1.468, "PBEsol": 1.383, "LDA": 1.626, "one-shot HSE06": 1.334, "HSE06": 1.33}, {"member": "ZrO2", "r²SCAN+rVV10": 1.54, "r²SCAN": 1.323, "PBEsol": 1.266, "LDA": 1.502, "one-shot HSE06": 1.228, "HSE06": 1.227}, {"member": "Hf0.5Zr0.5O2", "r²SCAN+rVV10": 1.619, "r²SCAN": 1.393, "PBEsol": 1.323, "LDA": 1.562, "one-shot HSE06": 1.278, "HSE06": 1.276}], "agreement": {"margin": 0.02, "all methods": {"on_each_member's_sign": {"agree": 3, "disagree": 0}, "on_each_pair's_order": {"agree": 3, "disagree": 0}}, "r²SCAN against r²SCAN+rVV10": {"on_each_member's_sign": {"agree": 3, "disagree": 0}, "on_each_pair's_order": {"agree": 3, "disagree": 0}, "mean_difference": -0.227, "mean_absolute_difference_as_percent_of_the_mean_size": 14.0, "mean_absolute_difference_in_changes_between_members_as_percent_of_their_mean_size": 12.1}, "PBEsol against r²SCAN+rVV10": {"on_each_member's_sign": {"agree": 3, "disagree": 0}, "on_each_pair's_order": {"agree": 3, "disagree": 0}, "mean_difference": -0.297, "mean_absolute_difference_as_percent_of_the_mean_size": 18.3, "mean_absolute_difference_in_changes_between_members_as_percent_of_their_mean_size": 29.1}, "LDA against r²SCAN+rVV10": {"on_each_member's_sign": {"agree": 3, "disagree": 0}, "on_each_pair's_order": {"agree": 3, "disagree": 0}, "mean_difference": -0.058, "mean_absolute_difference_as_percent_of_the_mean_size": 3.6, "mean_absolute_difference_in_changes_between_members_as_percent_of_their_mean_size": 24.8}, "one-shot HSE06 against r²SCAN+rVV10": {"on_each_member's_sign": {"agree": 3, "disagree": 0}, "on_each_pair's_order": {"agree": 3, "disagree": 0}, "mean_difference": -0.341, "mean_absolute_difference_as_percent_of_the_mean_size": 21.1, "mean_absolute_difference_in_changes_between_members_as_percent_of_their_mean_size": 35.8}, "HSE06 against r²SCAN+rVV10": {"on_each_member's_sign": {"agree": 3, "disagree": 0}, "on_each_pair's_order": {"agree": 3, "disagree": 0}, "mean_difference": -0.344, "mean_absolute_difference_as_percent_of_the_mean_size": 21.2, "mean_absolute_difference_in_changes_between_members_as_percent_of_their_mean_size": 37.6}}}, {"quantity": "the film's energy over the compound's usual crystal, in meV per cation", "methods_and_checks": ["Single points, in VASP unless another code is named, on r²SCAN+rVV10 structures that the learned potential PET-MAD searched, at 0 K with static nuclei. One-shot HSE06 is HSE06's energy and levels on r²SCAN+rVV10's orbitals, without self-consistency. r²SCAN+rVV10's bare surface energies, as means over Wulff shapes, against 17 measured on oxides, nearly all by calorimetry on powders: 28% off on average (our mark is 25%), and 7 are too large in size; the changes between them are 79% off (mark 50%), and 37 of 49 go the right way. This missed our marks. The measurements disagree too: monoclinic ZrO2 has 3.45 J/m² by its heat of solution (Radha et al., 2009), and 1.93 by that of adsorbing water (Drazin and Castro, 2015). r²SCAN+rVV10's shifts of the outer atoms, against 18 from diffraction on TiO2, Al2O3, MgO and ZnO: 64% off on average (our mark is 40%), and 12 are too large in size; 16 of 18 have the right sign. This missed our marks. A search with twice the effort, from another seed, found a lower form, by over 0.02 J/m², in 0 of 40 bare films that keep their phase. The largest gain was 0.00 J/m², or 0% of their mean surface energy. The records give the forms so found, but a film with no such start may have missed as much."], "members": [{"member": "HfO2", "r²SCAN+rVV10": 861.9, "r²SCAN": 742.3, "PBEsol": 699.3, "LDA": 822.1, "one-shot HSE06": 674.3, "HSE06": 672.4}, {"member": "ZrO2", "r²SCAN+rVV10": 791.5, "r²SCAN": 680.0, "PBEsol": 650.8, "LDA": 772.0, "one-shot HSE06": 631.1, "HSE06": 630.7}, {"member": "Hf0.5Zr0.5O2", "r²SCAN+rVV10": 825.1, "r²SCAN": 709.6, "PBEsol": 674.1, "LDA": 796.0, "one-shot HSE06": 651.5, "HSE06": 650.3}], "agreement": {"margin": 3.0, "all methods": {"on_each_member's_sign": {"agree": 3, "disagree": 0}, "on_each_pair's_order": {"agree": 3, "disagree": 0}}, "r²SCAN against r²SCAN+rVV10": {"on_each_member's_sign": {"agree": 3, "disagree": 0}, "on_each_pair's_order": {"agree": 3, "disagree": 0}, "mean_difference": -116.0, "mean_absolute_difference_as_percent_of_the_mean_size": 14.0, "mean_absolute_difference_in_changes_between_members_as_percent_of_their_mean_size": 11.5}, "PBEsol against r²SCAN+rVV10": {"on_each_member's_sign": {"agree": 3, "disagree": 0}, "on_each_pair's_order": {"agree": 3, "disagree": 0}, "mean_difference": -151.0, "mean_absolute_difference_as_percent_of_the_mean_size": 18.3, "mean_absolute_difference_in_changes_between_members_as_percent_of_their_mean_size": 31.1}, "LDA against r²SCAN+rVV10": {"on_each_member's_sign": {"agree": 3, "disagree": 0}, "on_each_pair's_order": {"agree": 3, "disagree": 0}, "mean_difference": -29.5, "mean_absolute_difference_as_percent_of_the_mean_size": 3.6, "mean_absolute_difference_in_changes_between_members_as_percent_of_their_mean_size": 28.8}, "one-shot HSE06 against r²SCAN+rVV10": {"on_each_member's_sign": {"agree": 3, "disagree": 0}, "on_each_pair's_order": {"agree": 3, "disagree": 0}, "mean_difference": -174.0, "mean_absolute_difference_as_percent_of_the_mean_size": 21.0, "mean_absolute_difference_in_changes_between_members_as_percent_of_their_mean_size": 38.6}, "HSE06 against r²SCAN+rVV10": {"on_each_member's_sign": {"agree": 3, "disagree": 0}, "on_each_pair's_order": {"agree": 3, "disagree": 0}, "mean_difference": -175.0, "mean_absolute_difference_as_percent_of_the_mean_size": 21.2, "mean_absolute_difference_in_changes_between_members_as_percent_of_their_mean_size": 40.8}}}, {"quantity": "the film's gap, in eV", "methods_and_checks": ["Single points, in VASP unless another code is named, on r²SCAN+rVV10 structures that the learned potential PET-MAD searched, at 0 K with static nuclei. One-shot HSE06 is HSE06's energy and levels on r²SCAN+rVV10's orbitals, without self-consistency. The crystals' ionisation energies in HSE06, one-shot or self-consistent, against 9 from photoemission on oxides and GaN: 7% off on average (our mark is 10%), and 3 are too large in size; the changes between them are 71% off (mark 50%), and 24 of 27 go the right way. This missed our marks. A search with twice the effort, from another seed, found a lower form, by over 0.02 J/m², in 0 of 40 bare films that keep their phase. The largest gain was 0.00 J/m², or 0% of their mean surface energy. The records give the forms so found, but a film with no such start may have missed as much. One-shot gaps are wider than self-consistent ones by 10% in TiO2, 32% in CeO2, and within 5% of them in our other compounds that had both."], "members": [{"member": "HfO2", "r²SCAN+rVV10": 4.55, "one-shot HSE06": 5.76, "HSE06": 5.64}, {"member": "ZrO2", "r²SCAN+rVV10": 4.2, "one-shot HSE06": 5.41, "HSE06": 5.31}, {"member": "Hf0.5Zr0.5O2", "r²SCAN+rVV10": 4.3, "one-shot HSE06": 5.51, "HSE06": 5.41}], "agreement": {"margin": 0.05, "all methods": {"on_each_member's_sign": {"agree": 3, "disagree": 0}, "on_each_pair's_order": {"agree": 3, "disagree": 0}}, "one-shot HSE06 against r²SCAN+rVV10": {"on_each_member's_sign": {"agree": 3, "disagree": 0}, "on_each_pair's_order": {"agree": 3, "disagree": 0}, "mean_difference": 1.21, "mean_absolute_difference_as_percent_of_the_mean_size": 27.8, "mean_absolute_difference_in_changes_between_members_as_percent_of_their_mean_size": 0.0}, "HSE06 against r²SCAN+rVV10": {"on_each_member's_sign": {"agree": 3, "disagree": 0}, "on_each_pair's_order": {"agree": 3, "disagree": 0}, "mean_difference": 1.1, "mean_absolute_difference_as_percent_of_the_mean_size": 25.4, "mean_absolute_difference_in_changes_between_members_as_percent_of_their_mean_size": 5.7}}}, {"quantity": "the crystal's ionisation energy through the film's faces, as their mean, in eV", "methods_and_checks": ["Single points, in VASP unless another code is named, on r²SCAN+rVV10 structures that the learned potential PET-MAD searched, at 0 K with static nuclei. One-shot HSE06 is HSE06's energy and levels on r²SCAN+rVV10's orbitals, without self-consistency. The crystals' ionisation energies in HSE06, one-shot or self-consistent, against 9 from photoemission on oxides and GaN: 7% off on average (our mark is 10%), and 3 are too large in size; the changes between them are 71% off (mark 50%), and 24 of 27 go the right way. This missed our marks. A search with twice the effort, from another seed, found a lower form, by over 0.02 J/m², in 0 of 40 bare films that keep their phase. The largest gain was 0.00 J/m², or 0% of their mean surface energy. The records give the forms so found, but a film with no such start may have missed as much. One-shot gaps are wider than self-consistent ones by 10% in TiO2, 32% in CeO2, and within 5% of them in our other compounds that had both."], "members": [{"member": "HfO2", "r²SCAN+rVV10": 7.37, "one-shot HSE06": 8.11, "HSE06": 8.07}, {"member": "ZrO2", "r²SCAN+rVV10": 7.22, "one-shot HSE06": 7.95, "HSE06": 7.91}, {"member": "Hf0.5Zr0.5O2", "r²SCAN+rVV10": 7.29, "one-shot HSE06": 8.02, "HSE06": 7.98}], "agreement": {"margin": 0.05, "all methods": {"on_each_member's_sign": {"agree": 3, "disagree": 0}, "on_each_pair's_order": {"agree": 3, "disagree": 0}}, "one-shot HSE06 against r²SCAN+rVV10": {"on_each_member's_sign": {"agree": 3, "disagree": 0}, "on_each_pair's_order": {"agree": 3, "disagree": 0}, "mean_difference": 0.733, "mean_absolute_difference_as_percent_of_the_mean_size": 10.1, "mean_absolute_difference_in_changes_between_members_as_percent_of_their_mean_size": 6.7}, "HSE06 against r²SCAN+rVV10": {"on_each_member's_sign": {"agree": 3, "disagree": 0}, "on_each_pair's_order": {"agree": 3, "disagree": 0}, "mean_difference": 0.693, "mean_absolute_difference_as_percent_of_the_mean_size": 9.5, "mean_absolute_difference_in_changes_between_members_as_percent_of_their_mean_size": 6.7}}}, {"quantity": "the mean surface stress, in N/m", "methods_and_checks": ["Single points, in VASP unless another code is named, on r²SCAN+rVV10 structures that the learned potential PET-MAD searched, at 0 K with static nuclei. One-shot HSE06 is HSE06's energy and levels on r²SCAN+rVV10's orbitals, without self-consistency. It hasn't been checked against measurements. A search with twice the effort, from another seed, found a lower form, by over 0.02 J/m², in 0 of 40 bare films that keep their phase. The largest gain was 0.00 J/m², or 0% of their mean surface energy. The records give the forms so found, but a film with no such start may have missed as much."], "members": [{"member": "HfO2", "r²SCAN+rVV10": 3.53}, {"member": "ZrO2", "r²SCAN+rVV10": 3.21}, {"member": "Hf0.5Zr0.5O2", "r²SCAN+rVV10": 3.35}]}]}